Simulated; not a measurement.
{"formula": "TaOIBrCl", "space_group": "C2/m", "property": "effective masses", "method": {"name": "r²SCAN+rVV10 without spin–orbit coupling or phonons, as the bare bands' conductivity masses, averaged over each edge's carriers at 300 K", "program": "The DFT code and BoltzTraP2 26.3.1"}, "notes": ["A carrier's mass is the harmonic mean over directions.", "The distance to the next band is the least at one k-point, among the states within 0.1 eV of the edge.", "Spin–orbit coupling on its heavy atoms can change the masses markedly.", "The remaining notes are on the crystal's structure and ground state.", "The gap of a halide in r²SCAN+rVV10 is typically 25 to 35% too narrow, by our tests."], "caution": "Some of these results are doubtful; see the notes after them.", "structure": {"cell": {"a": 13.885, "b": 3.82, "c": 11.949, "beta": 123.07}, "sites": [["Ta", "4i", 0.1294, 0, 0.1979], ["O", "4i", 0.3805, 0, 0.8212], ["I", "4i", 0.355, 0, 0.3125], ["Br", "4i", 0.1022, 0, 0.9554], ["Cl", "4i", 0.1206, 0, 0.383]], "relaxed_in": "r²SCAN+rVV10", "starting_structure": "a calculated one from the Open Quantum Materials Database"}, "values": {"electron_mass_mₑ": 3.4, "electron_masses_by_direction_mₑ": {"at 15° from [101]": 1.9, "at 4° from [10−1]": 4.5, "along b": 6.6}, "electron_density_of_states_mass_mₑ": 3.7, "effective_density_of_conduction_states_at_300_K_per_cm3": 1.8e+20, "conduction_bottom_at": "Γ", "distance_to_the_next_conduction_band_eV": 0.09, "hole_mass_mₑ": 1.9, "hole_masses_by_direction_mₑ": {"along b": 0.81, "at 17° from the normal to the bc plane": 3.3, "at 17° from c": 12}, "hole_density_of_states_mass_mₑ": 2.5, "effective_density_of_valence_states_at_300_K_per_cm3": 1e+20, "valence_top_at": "Γ", "distance_to_the_next_valence_band_eV": 0.06}, "ground_state": {"method": "r²SCAN+rVV10", "program": "dft", "energy_above_hull_meV_per_atom": 5, "magnetic_order": "none"}, "notes_on_the_results": {"on_the_method": {"known_error": "We have no test on bands as narrow as its electrons', whose masses depend strongly on the functional, and whose real carriers often hop as small polarons, while in our tests the holes' masses of nine semiconductors were 13% off HSE06's."}}, "run_times": {"this_property": ["r²SCAN+rVV10 single point with band energies, 5 runs (10 atoms, 36 k-points): from 10 s (bands at 64 k-points) to 14 s (bands at 320 k-points) on 16 vCPUs (Intel Xeon), summing to 60 s.", "BoltzTraP2, band interpolation and Boltzmann transport (10 atoms, 6 bands, 557 irreducible k-points): 6 s on 4 vCPUs (Intel Xeon).", "Together these used 16 vCPU-minutes."]}}